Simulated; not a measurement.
{"formula": "K2SiF6", "space_group": "Fm-3m", "property": "dielectric response", "method": {"name": "r²SCAN perturbation theory, at 0 K", "program": "dft", "known_error": "In our tests against measurements, in r²SCAN, electronic permittivities of main-group and closed-shell compounds were typically 4% too high (65 crystals), and static ones under 20 were 4% off (85, mostly measured at room temperature)."}, "notes": ["The indices and the reflectance, at normal incidence, hold well below the gap and above the vibrations, and the polarisability is by Clausius and Mossotti's relation.", "Tensors have x along a and y in the plane of a and b, and a Born tensor is that of the atom at its site's listed position, with a row for each direction of the field.", "The listed frequencies are harmonic, at Γ and transverse, with each degenerate set given once. Stability away from Γ wasn't calculated.", "The remaining notes are on the crystal's structure and ground state.", "The gap of a halide in r²SCAN is typically 25 to 35% too narrow, by our tests."], "values": {"static_permittivity": 4.98, "electronic_permittivity": 1.86, "ionic_permittivity": 3.12, "refractive_index": 1.36, "principal_refractive_indices": [1.364, 1.364, 1.364], "birefringence": 0.0, "reflectance_below_the_gap": 0.024, "electronic_polarisability_Å3_per_formula_unit": 6.92, "static_permittivity_tensor": [[4.98, 0, 0], [0, 4.98, 0], [0, 0, 4.98]], "electronic_permittivity_tensor": [[1.86, 0, 0], [0, 1.86, 0], [0, 0, 1.86]], "born_charges_e": [{"site": "K", "mean": 1.17}, {"site": "Si", "mean": 3.21}, {"site": "F", "mean": -0.93, "tensor": [[-1.17, 0, 0], [0, -0.81, 0], [0, 0, -0.81]]}], "infrared_active_frequencies_cm-1": [131, 473, 732], "permittivity_that_each_adds": [2.61, 0.14, 0.37], "other_optical_frequencies_cm-1": [68, 126, 265, 402, 481, 648], "highest_polar_longitudinal_frequency_cm-1": 807}, "measured": ["The measured highest infrared-active phonon that isn't an LO mode is 722 cm⁻¹, at room temperature, by infrared spectroscopy (Parker et al., Inorganic Chemistry, 2022).", "The measured refractive index is 1.34, for visible light (assessed by Fleischer et al., U.S. Geological Survey Bulletin 1627, 1984).", "A measured frequency includes anharmonicity, which a harmonic one leaves out, and a mode that the measurement doesn't see can lie higher.", "An index that is measured with visible or near-infrared light lies above its long-wavelength limit, and the more so the nearer the light is to the gap.", "Measured: highest zone-centre phonon 722 cm⁻¹ (cubic, powder, infrared and INS).", "Measured: refractive index 1.339 (single crystal, at 589 nm, 298 K).", "Measured: refractive index 1.34 (hieratite, at 589 nm).", "Measured: refractive index 1.339 (hieratite, cubic, at 589 nm)."], "structure": {"cell": {"a": 8.041}, "sites": [["K", "8c", 0.25, 0.25, 0.25], ["Si", "4a", 0, 0, 0], ["F", "24e", 0.2109, 0, 0]], "relaxed_in": "r²SCAN", "starting_structure": "a measured one from the Crystallography Open Database"}, "ground_state": {"method": "r²SCAN", "program": "dft", "energy_above_hull_meV_per_atom": 0, "magnetic_order": "none"}, "notes_on_the_results": {"notes": ["Of the 3.12 that the ions add to the mean permittivity, 2.61 comes from the vibration at 131 cm⁻¹ (kinetic energy 64% K and 29% F) and 0.37 from that at 732 cm⁻¹ (62% Si and 38% F). The polar vibrations' mean frequency, weighted by what each adds and taken over inverse squares, is 142 cm⁻¹.", "The lowest optical vibration's kinetic energy is 100% F, and the highest one's 62% Si and 38% F.", "The structure's symmetry forbids piezoelectricity."]}, "run_times": {"this_property": ["r²SCAN DFPT Γ-point phonons, permittivity and Born charges with their ground state (9 atoms, 4×4×4 k-mesh, further k-points of its own for the field's response): 29 s on 4 vCPUs (Intel Xeon)."]}}